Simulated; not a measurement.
{"formula": "Mg4MnPt5", "space_group": "P4/mmm", "property": "magnetic ground state among collinear orders", "method": {"name": "r²SCAN", "program": "dft", "known_error": "On metals of V to Ni other than oxides and halides in our tests, it told rightly whether a magnet has a net moment or is an antiferromagnet in 82 of 96, made strong magnets' net moments 14% too large on average, and gave moments to 13 of 22 that have no magnetic order. Its competing phases and elements may have used any of our builds. Put on one zero, their energies agreed within 0.13 meV per atom in nine of ten, but about one magnetic run in fifty ended in another state."}, "notes": ["The moments are spins alone, and a site's is that within a sphere whose radius is about 0.4 of its atom's shortest bond.", "The values with spin–orbit coupling rest on a further run, with no atom moved and the spins started along c. All the others leave it out.", "Plain r²SCAN's moments in the antiferromagnetic metals that we tested were about right where the measured ones are large, but 1 to 2 μB too high where those are about 2 μB or less. Plain r²SCAN also gives moments, small or large, to many metals that have no magnetic order."], "caution": "Some of these results are doubtful; see the notes after them.", "values": {"magnetic_order": "antiferromagnetic", "kind_of_order_is_decided_in_this_method": true, "net_moment_μB_per_formula_unit": 0.0, "site_moments_μB": {"Mn": [4.09, -4.09]}, "with_spin_orbit": {"sizes_of_spin_moments_μB": {"Mn": 4.07}}, "without_it_on_the_same_k_points": {"sizes_of_spin_moments_μB": {"Mn": 4.08}}, "list_of_orders": [{"order": "the ground state's order (spins opposed in all of the Mn–Mn pairs at 2.97 Å, none at 4.20 Å and all at 17.40 Å)", "energy_meV_per_magnetic_atom": -79}, {"order": "spins opposed in all of the Mn–Mn pairs at 2.97 Å, none at 4.20 Å and half at 17.40 Å", "energy_meV_per_magnetic_atom": -77}, {"order": "spins opposed in all of the Mn–Mn pairs at 2.97 Å, none at 4.20 Å and none at 17.40 Å", "energy_meV_per_magnetic_atom": -74}, {"order": "spins opposed in half of the Mn–Mn pairs at 2.97 Å, half at 4.20 Å and none at 17.40 Å", "energy_meV_per_magnetic_atom": -44}, {"order": "parallel spins", "energy_meV_per_magnetic_atom": 0}]}, "structure": {"cell": {"a": 2.944, "c": 17.693}, "sites": [["Mg", "2g", 0, 0, 0.1993], ["Mg", "2g", 0, 0, 0.3997], ["Mn", "1a", 0, 0, 0], ["Pt", "1d", 0.5, 0.5, 0.5], ["Pt", "2h", 0.5, 0.5, 0.0981], ["Pt", "2h", 0.5, 0.5, 0.2995]], "relaxed_in": "r²SCAN", "starting_structure": "a calculated one from the Alexandria database"}, "ground_state": {"method": "r²SCAN", "program": "dft", "energy_above_hull_meV_per_atom": 10}, "notes_on_the_results": {"notes": ["By their coarse meshes of k-points, the list's energies can be several meV off.", "Spins are opposed in all of the Mn–Mn pairs at 2.94 Å and in none at 4.16 Å. The spins form alternating (111) layers, 2.1 Å apart.", "This is the lowest state found from eight collinear starts. The list's distances and energies, per Mn, are from rougher runs with fewer k-points, on the structure relaxed from parallel spins. With the two compared states relaxed and with the full k-points, this state lies 98 meV per Mn below parallel spins. The list leaves out further states, from −5.8 up."]}}